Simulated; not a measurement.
{"fragment": "TaCp(CO)2", "formula": "TaC7H5O2", "abbreviations": {"Cp": "cyclopentadienyl, C5H5"}, "face": "ε-TaN(10-11)", "about": "Part of a network of reactions for the thermal atomic layer deposition of TaN on itself. The slab was cut from the crystal at rev-vdW-DF2's lattice (a = 5.210, c = 2.913 Å), and is 9.2 Å thick, with its lowest 58% of atoms held and N outermost. In rev-vdW-DF2 it had the lowest surface energy of 12 endings with the film's own formula, of 4 low-index faces that aren't polar, each in its smallest cell. In rev-vdW-DF2's tests of this slab with Cl, CO and an adatom, a finer k-mesh than the energies' moved an energy of adsorption by up to 0.02 eV (0.7%), a wider cell (where the site was the same) by 0.006 eV (0.3%), and more held layers by 0.03 eV (1.1%), where the percentages are of those energies' mean size. Vibrations are taken on a rigid slab, so by the reduced mass the stretch of a bond to one of its N, other than H's, can be a quarter or more too low. The film is taken to be this form of the crystal, though it may grow in another, or be amorphous.", "method": "Plane-wave PAW DFT. rev-vdW-DF2 made the structures and vibrations, from starts that learned potentials proposed, and r²SCAN+rVV10, optB88-vdW and RPBE are single points on those structures. optB88-vdW is close kin to rev-vdW-DF2, so their agreement shows little, and RPBE has no dispersion, so it binds large fragments too weakly. A star marks what is adsorbed. Each fragment is alone in its cell on a clean face, where a film that grows is crowded and rough. Energies are electronic, with no zero-point energy unless they say so. The slab is Ta84N84, with its lowest 98 atoms held, in a cell of 1.96 nm² by 27.5 Å, with a dipole correction. Its k-mesh is 2×2 shifted for structures and 2×2 shifted for energies, which are extrapolated from a Gaussian smearing of 0.2 eV. Each energy had a search for lower electronic states. rev-vdW-DF2's also tested for a magnet, and the other methods have spin only where it found one. Free molecules and solids were relaxed in rev-vdW-DF2 too, in cells and meshes of their own, and each method has one cutoff for them and the slab. Atoms count as bonded within 1.22 times the sum of their covalent radii plus 0.1 Å, and hollows of different stacking aren't told apart. Wavenumbers are with the slab held still, so by the reduced mass the stretch of a bond to one of its atoms is too low, by up to about half where that atom is much the lighter.", "search": "The learned potential PET-MAD relaxed 112 starts, which were made by docking it at random sites. It then tried 96 changes to the lowest. Another learned potential relaxed 144 more starts. DFT relaxed 5 of the proposed structures.", "known_errors": ["Against 9 binding energies of H, O and small molecules on Ru, Rh and Ir, derived from measurements, the mean absolute error was 0.33 eV (29% of the mean size) in rev-vdW-DF2, 0.49 (43%) in r²SCAN+rVV10, 0.33 (29%) in optB88-vdW and 0.29 (25%) in RPBE. In rev-vdW-DF2, all of them were too strong. RPBE's error is mostly that of NH₃ and two alkanes, which it binds too weakly or not at all. In rev-vdW-DF2, 7 differences between them of over 0.2 eV (0.61 on average) were 25% off, and 100% had the right sign. So rev-vdW-DF2 missed our pass mark (0.2 eV and 25%, with differences under 50% off and 85% right in sign). Trends between faces are barely tested. No measured case had a halogen, a precursor or a large ligand, or was on Mo or a compound.", "In all 26 whole reactions that were checked against tabulated enthalpies (of metal halides, carbonyls and RuO₄), all four methods put the way from the gaseous precursor to the film too far uphill, by a mean 1.6 to 1.9 eV a molecule (47% to 57% of the mean size). Their spread doesn't show this error, and how it's shared among the steps is unknown.", "A random 75 early fragments were searched again, about three times as hard and from another seed. In rev-vdW-DF2 that found a state over 0.1 eV lower (3% of a mean formation energy) in 6 of them, by at most 0.8 eV. The larger ones among them had had about 50 to 65 starts on PET-MAD, where later ones have 112."], "first_starts_that_became_something_else_on_PET-MAD": {"TaCp(CO)* + CO*": 7, "Ta(OCCO)(Cp)*": 4, "TaH(cyclo[CCHCHCHCH])(CO)2*": 3, "TaOCpC(CO)*": 2, "others": 2}, "formation_energy_eV": {"reaction": "Ta(solid) + 7 CH4(g) + 2 H2O(g) → TaCp(CO)2* + 13.5 H2(g)", "rev-vdW-DF2": 4.91, "r²SCAN+rVV10": 5.72, "optB88-vdW": 4.65, "RPBE": 7.59, "range": "2.94 eV, 51% of their mean size (1.07 eV without RPBE)", "signs": "agree"}, "in_rev-vdW-DF2": {"bonded": "Ta to 2 N and 4 Ta; C to 2 Ta (×2); O to 1 Ta (×2)", "bonds_to_the_slab_Å": {"Ta1–N(s)": [2.09, 2.22], "Ta1–Ta(s)": [2.87, 3.06, 3.26, 3.43], "C12–Ta(s)": [2.04, 2.39], "O13–Ta(s)": [2.33], "C14–Ta(s)": [2.21, 2.26], "O15–Ta(s)": [2.05]}, "own_bonds_Å": {"Ta1–C2": 2.41, "Ta1–C4": 2.45, "C2–C4": 1.42, "Ta1–C6": 2.46, "C4–C6": 1.42, "Ta1–C8": 2.42, "C6–C8": 1.42, "Ta1–C10": 2.39, "C2–C10": 1.43, "C8–C10": 1.42, "Ta1–C12": 2.6, "C12–O13": 1.27, "Ta1–C14": 2.07, "C14–O15": 1.34}, "bader_charge_e": -1.19, "bader_charges_e": {"Ta1": 1.83, "C2": -0.12, "C4": -0.15, "C6": -0.13, "C8": -0.14, "C10": -0.15, "C12": -0.11, "O13": -1.16, "C14": -0.34, "O15": -1.1}, "work_function_eV": {"clean": 4.27, "with_it": 4.2}, "d_band_centre_of_the_bonded_atoms_when_clean_eV": 0.92, "largest_move_of_a_slab_atom_Å": 0.23, "wavenumbers_cm-1": "58 65 84 120 139 152 170 188 201 295 300 315 351 360 457 463 473 528 597 603 672 809 816 830 834 836 903 915 1002 1005 1051 1055 1120 1150 1244 1344 1354 1364 1419 1427 3138 3139 3150 3162 3171", "poses_and_their_eV_above_it_on_the_structures_mesh": [["Ta to 2 N and 4 Ta; C to 2 Ta (×2); O to 1 Ta (×2)", 0.0], ["Ta to 1 N and 2 Ta; C to 3 Ta; O to 2 Ta; C to 1 Ta; O to 1 Ta", 0.3]], "structure_Å": "Ta1 0.00 0.00 1.20; C2 -1.18 0.30 3.29; H3 -2.19 0.68 3.25; C4 0.01 1.06 3.41; H5 0.07 2.15 3.47; C6 1.12 0.17 3.38; H7 2.16 0.45 3.43; C8 0.61 -1.15 3.24; H9 1.22 -2.05 3.16; C10 -0.80 -1.08 3.18; H11 -1.50 -1.91 3.06; C12 2.55 0.33 0.80; O13 3.02 -0.76 1.27; C14 -2.00 -0.21 0.70; O15 -3.14 -0.54 1.30; Ta(s) -1.14 -0.96 -1.26; Ta(s) 2.16 -1.41 -0.79; Ta(s) -1.57 2.26 -0.84; N(s) -0.06 0.86 -0.85; Ta(s) 1.85 1.81 -0.42; N(s) 0.35 -1.77 0.15; Ta(s) -3.81 0.15 -0.51"}, "doubts": ["Some of these results are doubtful; see the notes after them."], "notes_on_the_results": {"doubts": ["It has a pose 0.38 eV lower in rev-vdW-DF2 that counts as broken, though its Ta–C distance is only 2.97 Å, so its energy depends on where a bond is taken to end.", "In DFT 1 of its 5 starts didn't stay whole, and the lowest of those became TaCp(CO)* + CO*, so this minimum may be a high and short-lived one, whose energy is no guide to how strongly the face binds it."]}, "run_times": ["a search for a fragment's poses with the learned potential PET-MAD (183 atoms): 1,362 s on 16 vCPUs (AMD EPYC).", "relaxations with a learned potential, and not DFT (183 atoms): 45 s on one shared H100.", "rev-vdW-DF2 relaxation of a slab, 6 runs (168 to 183 atoms): 202 to 2,853 s each on 16 vCPUs (AMD EPYC, Intel Xeon).", "a run of the DFT code that needed more memory, 2 runs (168 to 183 atoms): 312 to 469 s each on 16 vCPUs (AMD EPYC).", "rev-vdW-DF2 single point on a slab, with a search for lower electronic states, 2 runs (168 to 183 atoms): 890 to 1,168 s each on 32 vCPUs (AMD EPYC, Intel Xeon).", "r²SCAN+rVV10 single point on a slab, with a search for lower electronic states, 2 runs (168 to 183 atoms): 1,000 to 1,374 s each on 16 vCPUs (Intel Xeon).", "optB88-vdW single point on a slab, with a search for lower electronic states, 2 runs (168 to 183 atoms): 496 to 855 s each on 16 vCPUs (Intel Xeon).", "RPBE single point on a slab, with a search for lower electronic states, 2 runs (168 to 183 atoms): 340 to 431 s each on 16 vCPUs (Intel Xeon).", "rev-vdW-DF2 single point on a slab, with a search for lower electronic states (168 atoms): 192 s on 16 vCPUs (AMD EPYC).", "rev-vdW-DF2 force constants of an adsorbate by finite differences in the DFT code, 3 runs (183 atoms): 2,943 to 5,147 s each on 16 vCPUs (AMD EPYC, Intel Xeon)."]}